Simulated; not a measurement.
{"formula": "Li4Er3TmS8", "space_group": "R-3m", "property": "Bader charges", "method": {"name": "r²SCAN, with Bader's analysis of the density", "program": "our DFT code", "known_error": "In our tests on ten compounds of lanthanides with 4f in the core, our DFT code's charge on the lanthanide was 0.03 to 0.08 e higher than VASP's, and no other element's differed by more."}, "notes": ["A Bader charge is not an oxidation state: in a salt it's usually smaller, and in an alloy it also counts how the atoms share the space.", "Our own script averages the atoms' charges, and gives any maximum of the density on a bond between two like atoms of a non-metal or metalloid to those atoms.", "The remaining notes are on the crystal's structure and ground state.", "Er and Tm are calculated as trivalent, with their 4f electrons held in the core, so those moments and levels are left out. Their PAW files are pslibrary's, regenerated with an added f projector that was set by agreement with VASP.", "Tm's empty 4f level may really lie below the conduction band, and narrow the gap.", "The gap in r²SCAN is usually too narrow, unless a real 4f level lies inside it."], "structure": {"cell": {"a": 7.72, "c": 18.463}, "sites": [["Li", "3a", 0, 0, 0], ["Li", "9e", 0.5, 0, 0], ["Er", "9d", 0.5, 0, 0.5], ["Tm", "3b", 0, 0, 0.5], ["S", "6c", 0, 0, 0.2493], ["S", "18h", 0.1661, 0.8339, 0.5825]], "relaxed_in": "r²SCAN", "starting_structure": "a calculated one from the Alexandria database"}, "values": {"mean_charges_e": {"Li": 0.91, "Er": 1.96, "Tm": 1.97, "S": -1.44}, "mean_basin_volumes_Å3": {"Li": 3.9, "Er": 14.4, "Tm": 14.0, "S": 30.6}}, "ground_state": {"method": "r²SCAN", "program": "our DFT code", "energy_above_hull_meV_per_atom": 0, "magnetic_order_without_4f_moments": "none"}, "run_times": {"this_property": ["Our DFT code, r²SCAN single point with Bader charges (16 atoms, 5×5×5 k-mesh): 22 s on 4 vCPUs (Intel Xeon)."]}}